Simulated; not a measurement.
{"formula": "TbMnB4", "space_group": "Pbam", "property": "electric field gradients and quadrupole couplings", "method": {"name": "r²SCAN", "program": "our DFT code", "known_error": "In our tests on 74 crystals, none a known magnet or with a U, 83 quadrupole couplings lay typically 10% from the measured ones, but small ones can be far off, and in four salts with nearly degenerate d orbitals Fe's Mössbauer splittings were mostly 1.6 to 3 times too large."}, "notes": ["The gradients are for atoms at rest. Vzz is the tensor's principal value of largest size. A coupling is the size of eQVzz/h, for the isotope's tabulated quadrupole moment Q (Stone, IAEA, INDC(NDS)-0833, 2021). A site's number counts its element's sites in the structure's order.", "In our tests on five metals of lanthanides with 4f in the core, each relaxed in both codes, our DFT code's and VASP's gradients at atoms other than the lanthanide and Pt differed by up to a quarter, and small ones and their asymmetries by more.", "Any hyperfine field from the 4f moments of Tb is left out.", "The remaining notes are on the crystal's structure and ground state.", "Tb is calculated as trivalent, with its 4f electrons held in the core, so their moment and levels are left out. Its PAW file is pslibrary's, regenerated with an added f projector that was set by agreement with VASP.", "r²SCAN can give a metal moments that are too large, or that the real one lacks, and can choose the wrong order."], "caution": "Some of these results are doubtful; see the notes after them.", "values": {"sites": {"Tb": {"Vzz_1e21_V_per_m2": null}, "Mn": {"Vzz_1e21_V_per_m2": 5.12, "asymmetry": 0.59, "isotope": "55Mn", "quadrupole_coupling_size_MHz": 40.9, "highest_NQR_line_MHz": 11.6}, "B1": {"Vzz_1e21_V_per_m2": 0.58, "asymmetry": 0.68, "Vzz_axis": "along c", "isotope": "11B", "quadrupole_coupling_size_MHz": 0.573, "highest_NQR_line_MHz": 0.308}, "B2": {"Vzz_1e21_V_per_m2": 0.79, "asymmetry": 0.05, "Vzz_axis": "along c", "isotope": "11B", "quadrupole_coupling_size_MHz": 0.78, "highest_NQR_line_MHz": 0.39}, "B3": {"Vzz_1e21_V_per_m2": 0.61, "asymmetry": 0.59, "Vzz_axis": "along c", "isotope": "11B", "quadrupole_coupling_size_MHz": 0.603, "highest_NQR_line_MHz": 0.319}, "B4": {"Vzz_1e21_V_per_m2": -0.35, "asymmetry": 0.82, "Vzz_axis": "towards a neighbouring B", "isotope": "11B", "quadrupole_coupling_size_MHz": 0.34, "highest_NQR_line_MHz": 0.188}}}, "structure": {"cell": {"a": 5.952, "b": 11.537, "c": 3.418}, "sites": [["Tb", "4g", 0.1267, 0.1508, 0], ["Mn", "4g", 0.1326, 0.4139, 0], ["B", "4h", 0.0235, 0.6906, 0.5], ["B", "4h", 0.1121, 0.5465, 0.5], ["B", "4h", 0.1378, 0.9676, 0.5], ["B", "4h", 0.2163, 0.8151, 0.5]], "relaxed_in": "r²SCAN", "starting_structure": "a calculated one from the Materials Project"}, "ground_state": {"method": "r²SCAN", "program": "our DFT code", "energy_above_hull_meV_per_atom": 0, "magnetic_order_without_4f_moments": "antiferromagnetic"}, "notes_on_the_results": {"notes": ["In 10²¹ V/m², Vzz comes out as −4.34 (asymmetry 0.52) at Tb. That isn't given as a value, since the 4f electrons are frozen as a round shell, which leaves out their own gradient.", "By Löwdin's projections, B1's p orbital along the axis of Vzz holds 0.87 electrons, and the two across it 0.86 each on average; B2's p orbital along the axis of Vzz holds 0.90 electrons, and the two across it 0.88 each on average; B3's p orbital along the axis of Vzz holds 0.87 electrons, and the two across it 0.86 each on average. These counts move charge from anions to cations, so they compare only between sites with like neighbours, and to about 0.03 electron. In our tests an imbalance of under 0.2 electron followed the gradient poorly.", "At Mn, a coarser mesh of k-points may change the gradient by up to a quarter, or by 0.04 × 10²¹ V/m² where it is small.", "The gradients are those of the magnetic state, whose order, uneven filling of the orbitals or slight distortion can give a site a gradient or an asymmetry that the structure's symmetry forbids. Where it makes a site's atoms differ, the largest is given. Vzz runs from +0.55 to +0.58 at B1, from +0.57 to +0.61 at B3, from −0.35 to −0.31 at B4, from −4.34 to −3.85 at Tb and from +4.90 to +5.12 at Mn. An NQR line leaves out the hyperfine field of that order, which would split it.", "Where the asymmetry is near 1, Vzz's sign and axis say little."]}, "run_times": {"this_property": ["Our DFT code, r²SCAN single point with electric field gradients, 2 runs (48 atoms, spin-polarised): 1.8 min (120 k-points) and 2.7 min (240 k-points) on 16 vCPUs (AMD EPYC).", "Our DFT code, r²SCAN single point (48 atoms, 216 k-points, spin-polarised): 3.6 min on 16 vCPUs (AMD EPYC).", "Together these used 2.2 vCPU-hours."]}}